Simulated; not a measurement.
{"property": "capture of carriers at a defect's level", "host": "silicon", "formula": "Si", "space_group": "Fd-3m", "defect": "Al on a site of Si next to Au on a site of Si", "symbol": "Al_Si–Au_Si", "level": "(+1/0)", "series": ["Capture at the levels of Al_Si–Au_Si in silicon", "Capture at the (+1/0) level of Al_Si in silicon, alone and with a neighbouring defect", "Capture at the (+1/0) level of Au_Si in silicon, alone and with a neighbouring defect"], "method": "Every value is calculated by DFT, and not measured, in our plane-wave PAW DFT code. Each is under its method's name: the screened hybrid HSE06; DD-r²SCAN, which is r²SCAN with a share of 1/ε∞ = 0.089 of unscreened exact exchange; the middle-range hybrid HISS; or plain r²SCAN, whose gap is too narrow. The cell has 216 sites, on r²SCAN's lattice, with a shifted 2×2×2 k-mesh and smooth cutoffs centred on 330 eV (HSE06 and HISS) and 420 eV (DD-r²SCAN and r²SCAN). Each charge's start came from a search of many sites, shapes and spins in r²SCAN and HSE06, on an earlier build. HSE06 relaxed those starts. To find two states that a downhill path joins, one charge's structure is then given the other charge and relaxed. Each method relaxed both states at those spins, and followed each along the line through the minima, with closed shells kept unpolarised. Lower electronic states were searched for at both minima's structures, and not at the other points. The points take a looser SCF tolerance than the default, which moved a test's energy by under 0.2 meV. Where the carrier leaves its orbital on the defect, the difference of the two curves is extended as a straight line. Levels have Kumagai and Oba's correction (Phys. Rev. B 89, 195205), and count from that method's own band edges. Cross-sections follow Alkauskas, Yan and Van de Walle (Phys. Rev. B 90, 075202), on each method's anharmonic curves. All take HSE06's electron–phonon coupling with the bands within 26 meV of the edge, uncorrected for the cell's charge, and a point charge's Sommerfeld factor at HSE06's harmonic mean mass. That analysis is by our own code. There is no spin–orbit coupling, dispersion term, vibrational entropy or narrowing of the gap by vibrations.", "lab_check": {"result": "This kind missed most of the marks that were set before it was compared with measurements. Only its levels passed. The figures are HSE06's, mostly for Si, Ge and GaN, and no gate oxide or silicon nitride was checked.", "levels": "Passed in HSE06 and DD-r²SCAN, and missed in the other two. 55 of 57 were found, and missed by 0.13 eV on average (10% of the gap), and by up to 0.67. DD-r²SCAN's missed by 0.13, HISS's by 0.18 and r²SCAN's by 0.28. Differences within a host missed by 0.14 eV, which is 90% of their mean size, though those over 0.2 eV had the right sign in 93% of pairs. The only three in oxides (Ga₂O₃ and ZnO) were all about 0.4 eV too shallow (34 to 71% of their depth). HSE06's gaps of GaN and AlN are 8% too narrow, and the other hybrids' 5 to 16% too wide. Oxides' gaps may be further off.", "relaxation_energies": "Missed. 20 were too large by 0.17 eV on average (53% of the measured mean), as an offset and not a factor, and the other hybrids' were larger still. In GaN about 0.07 eV of that comes from how the measured ones are defined. Changes within a host were good to 28%, and those over 0.1 eV had the right sign in 96% of pairs. Ten phonon energies were 37% too low, largely as they leave out the ions beyond the cell.", "light": "Missed. All 16 energies were too low, by 0.45 eV on average (17%; DD-r²SCAN's missed by 12% and HISS's by 11%) and by up to 1.3 in ZnO, though changes over 0.2 eV within a host all had the right sign. Ten widths in GaN were within 11% on average, but their order was unreliable.", "cross_sections": "Missed badly. 30 of 44 got a value. The 16 that release under three times their relaxation energy were off by a median factor of 10, and by up to 10⁵. The other 14 were off by a median factor of about 6,000, and by up to 10¹⁰ or more, nearly all too low, as were all 7 at attractive centres.", "barriers": "Missed. The cross-sections' own had a value for only 11, which missed by 0.02 eV on average, or as much as their size. Of the 16 classical barriers on the curves, 8 were under 0.1 eV, and the rest were 0.12 to 2.3 eV. So a high barrier or a small cross-section here doesn't show that the real capture is slow."}, "known_error": "A random sample, of 69 levels of 25 defects, was repeated in HSE06 in a cell about twice as large, at one k-point. In gaps over 2 eV the levels moved by 0.3% of the gap on average, the relaxation energies by 1.5% of their mean and the barriers by 5% of theirs. In narrower gaps those were 1.3%, 7% and 27%, the last mostly in a few cases. Cross-sections typically moved under twofold, but at worst by over 10⁵ (in Ge). By the later, fuller set of those repeats, about one in nine distances between the minima, and one in seven Huang–Rhys factors, moved by 10% or more. Searching 26 crossings in all coordinates changed their barriers by about 20% of their mean, and lowered 5 by over 0.1 eV. In a small cell, VASP's HSE06 repeated 172 sums of the two relaxation energies to 0.3% of their mean in the wider gaps, and to 0.5% in the narrower. In one more it ended in another electronic state, and was 55% higher. A barrier that rests on an extended curve is rough. Searching 61 defects again, with three times the random moves, found a lower state at 7 of their 183 stable charges (4%).", "definitions": "Q is the mass-weighted distance along the straight line from the higher charge's minimum (x = 0) to the lower's (x = 1). A charge's relaxation energy is its energy at the other's structure above its own minimum. Its phonon energy is from the cell's curvature along Q about that minimum, and its Huang–Rhys factor counts the phonons in its relaxation. A barrier on the curves is the least classical energy at which the two states meet, with the carrier at its band's edge. Tunnelling or a crossing off the line can make a real activation energy far lower, and a repulsive centre's field adds to it. Marcus's is (released − λ)²/4λ, for the mean relaxation energy λ, where the two are within twofold. A capture is inverted if it releases more than the final charge's relaxation energy. Light's energies are vertical ones, between the level and that band's edge. They're given where they lie in the gap and both charges keep the carrier on the defect, and don't show that it glows. A width is at half height, for a Gaussian. It takes one vibration along the line for all those in the cell, and so is narrower than they would give wherever soft and stiff ones both take part. A cross-section is for direct capture by many phonons alone, into one final structure, and is the coefficient over √(3kT/m), with the density-of-states mass. It leaves out capture through excited or hydrogen-like states, other vibrations, Auger capture and light, so a real one can be far larger. The carrier is taken to be in its band, though many oxides trap holes by themselves. A host's atom between the sites, with an empty site beside it, has sometimes just swung aside by about 1 Å, with its bonds whole. A small v is a vacancy.", "notes_with_values_in_HSE06_unless_they_name_another_method": ["Some of these results are doubtful; see the notes after them."], "band_gap_eV": {"HSE06": 1.14, "DD-r²SCAN": 1.15, "HISS": 1.42, "r²SCAN": 0.77}, "level_above_valence_band_eV": {"HSE06": 0.15, "DD-r²SCAN": 0.14, "HISS": 0.19, "r²SCAN": 0.06}, "distance_between_the_minima_u½Å": {"HSE06": 1.7, "DD-r²SCAN": 1.48, "HISS": 1.9, "r²SCAN": 0.87}, "longest_move_of_an_atom_Å": {"HSE06": 0.08, "DD-r²SCAN": 0.07, "HISS": 0.1, "r²SCAN": 0.04}, "states": [{"charge": 1, "net_spin_μB": 1, "structure_in_HSE06": "One Au lies on a 4-fold site of Si, with 3 Si at 2.42 to 2.45 Å and 1 Al at 2.57 Å. One Al lies on a 4-fold site of Si, with 3 Si at 2.42 to 2.44 Å and 1 Au at 2.57 Å. Those two atoms are 2.57 Å apart.", "relaxation_energy_eV": {"HSE06": 0.06, "DD-r²SCAN": 0.05, "HISS": 0.09, "r²SCAN": 0.02}, "phonon_energy_meV": {"HSE06": 15, "DD-r²SCAN": 15, "HISS": 16, "r²SCAN": 15}, "Huang_Rhys_factor": {"HSE06": 4.4, "DD-r²SCAN": 3.3, "HISS": 6.0, "r²SCAN": 1.3}}, {"charge": 0, "net_spin_μB": 2, "structure_in_HSE06": "One Au lies on a 4-fold site of Si, with 3 Si at 2.42 Å and 1 Al at 2.56 Å. One Al lies on a 4-fold site of Si, with 3 Si at 2.43 Å and 1 Au at 2.56 Å. Those two atoms are 2.56 Å apart.", "relaxation_energy_eV": {"HSE06": 0.08, "DD-r²SCAN": 0.07, "HISS": 0.11, "r²SCAN": 0.03}, "phonon_energy_meV": {"HSE06": 15, "DD-r²SCAN": 16, "HISS": 16, "r²SCAN": 18}, "Huang_Rhys_factor": {"HSE06": 5.4, "DD-r²SCAN": 4.2, "HISS": 6.8, "r²SCAN": 1.6}}], "electron_capture": {"reaction": "Al_Si–Au_Si(+1) + e⁻ → Al_Si–Au_Si(0)", "centre": "attractive", "energy_released_eV": {"HSE06": 0.99, "DD-r²SCAN": 1.01, "HISS": 1.23, "r²SCAN": 0.71}, "barrier_rests_on_an_extended_curve_in": "HSE06, DD-r²SCAN and r²SCAN", "barrier_on_the_curves_eV": {"HSE06": "over 2.5", "DD-r²SCAN": "over 2.5", "HISS": "over 2.5", "r²SCAN": 2.04}, "Marcus's_barrier_eV": {"HSE06": "over 2.5", "DD-r²SCAN": "over 2.5", "HISS": "over 2.5", "r²SCAN": "over 2.5"}, "emitted_light_eV": {"HSE06": 0.91, "DD-r²SCAN": 0.94, "HISS": 1.12, "r²SCAN": 0.68}, "its_width_at_0_K_eV": {"HSE06": 0.09, "DD-r²SCAN": 0.08, "HISS": 0.1, "r²SCAN": 0.06}, "absorbed_light_that_frees_the_carrier_eV": {"HSE06": 1.06, "DD-r²SCAN": 1.06, "HISS": 1.33, "r²SCAN": 0.73}, "doubts_on_the_cross_section": "In HSE06 the capture releases over three times its relaxation energy, where one vibration gives far too little, and other routes usually take over. An attractive centre often captures much faster through its hydrogen-like states.", "direct_multiphonon_cross_section_at_300_K_cm²": {"HSE06": "under 1e-24", "DD-r²SCAN": "under 1e-24", "HISS": "under 1e-24", "r²SCAN": "under 1e-24"}, "in_HSE06": {"coupling_eV_per_u½Å": 0.0012, "coupling_taken_at": "Al_Si–Au_Si(+1)", "Sommerfeld_factor_at_300_K": 7.4}}, "hole_capture": {"reaction": "Al_Si–Au_Si(0) + h⁺ → Al_Si–Au_Si(+1)", "centre": "neutral", "energy_released_eV": {"HSE06": 0.15, "DD-r²SCAN": 0.14, "HISS": 0.19, "r²SCAN": 0.06}, "barrier_rests_on_an_extended_curve_in": "HSE06, DD-r²SCAN, HISS and r²SCAN", "barrier_on_the_curves_eV": {"HSE06": 0.05, "DD-r²SCAN": 0.08, "HISS": 0.02, "r²SCAN": 0.02}, "Marcus's_barrier_eV": {"HSE06": 0.02, "DD-r²SCAN": 0.03, "HISS": 0.02, "r²SCAN": 0.02}, "emitted_light_eV": {"HSE06": 0.08, "DD-r²SCAN": 0.09, "HISS": 0.09}, "its_width_at_0_K_eV": {"HSE06": 0.05, "DD-r²SCAN": 0.05}, "absorbed_light_that_frees_the_carrier_eV": {"HSE06": 0.23, "DD-r²SCAN": 0.2, "HISS": 0.3, "r²SCAN": 0.09}, "direct_multiphonon_cross_section_at_300_K_cm²": {"HSE06": 2.1e-14, "DD-r²SCAN": 1e-14, "HISS": 3.1e-14, "r²SCAN": 2.1e-14}, "its_range_among_the_hybrids_in_decades": 0.5, "in_HSE06": {"coupling_eV_per_u½Å": 0.024, "coupling_taken_at": "Al_Si–Au_Si(+1)", "Sommerfeld_factor_at_300_K": 1.0, "coefficient_at_300_K_cm³_per_s": 3.3e-07, "cross_section_cm²": {"150 K": 1.2e-14, "450 K": 2.5e-14}, "its_activation_energy_near_300_K_eV": 0.02}}, "agreement_between_methods": {"the_level_lies": {"in the gap's lower half": "HSE06, DD-r²SCAN, HISS and r²SCAN"}, "the_lower_barrier_on_the_curves_is": {"the hole's": "HSE06, DD-r²SCAN, HISS and r²SCAN"}, "the_electron's_capture_is": {"inverted": "HSE06, DD-r²SCAN, HISS and r²SCAN"}, "the_hole's_capture_is": {"inverted": "HSE06, DD-r²SCAN, HISS and r²SCAN"}, "range_of_λ_among_the_hybrids_as_percent_of_its_mean": 56}, "atoms_in_HSE06": {"orbital_that_takes_the_carrier": "By Löwdin's projections at x = 0.5 and one k-point, which can make like atoms differ, it has 18% on Si6 (mostly p), 18% on Si5 (mostly p) and 8% on Au1 (mostly d), and 19% on the half of the atoms that is furthest from the defect.", "bonds_and_near_distances_that_change_most_Å_from_+1_to_0": ["Si7–Si5 2.371 → 2.339", "Si8–Si6 2.370 → 2.339", "Si10–Si8 2.382 → 2.354", "Si7–Si9 2.382 → 2.354", "Si6–Au1 2.448 → 2.420", "Si5–Au1 2.446 → 2.420"], "columns": "atom | place at x = 0, in Å from the defect's middle | move to x = 1, in Å | moments at x = 0 and 1, in μB", "nearest_atoms": ["Au1 | 0.76 -0.76 0.70 | 0.00 0.01 0.08 | 0.18 0.36", "Al1 | -0.76 0.76 -0.70 | 0.04 -0.04 0.02 | 0.02 0.04", "Si1 | 2.06 -2.06 -0.87 | -0.04 0.03 0.03 | 0.17 0.21", "Si2 | -2.13 2.13 0.75 | 0.02 -0.02 -0.01 | 0.03 0.03", "Si3 | 0.71 2.12 -2.09 | -0.01 -0.01 0.01 | 0.01 0.03", "Si4 | -2.12 -0.71 -2.09 | 0.01 0.01 0.01 | 0.01 0.03", "Si5 | -0.83 -1.98 2.11 | -0.04 -0.05 -0.05 | 0.07 0.21", "Si6 | 1.98 0.83 2.11 | 0.04 0.04 -0.05 | 0.07 0.21", "Si7 | -2.10 -3.32 0.63 | -0.05 -0.05 0.01 | 0.01 0.04", "Si8 | 3.33 2.10 0.63 | 0.05 0.05 0.01 | 0.01 0.04", "Si9 | -3.46 -4.69 2.02 | -0.03 -0.03 -0.01 | 0.00 0.03", "Si10 | 4.70 3.46 2.02 | 0.03 0.03 -0.01 | 0.00 0.03"]}, "curves_in_HSE06": {"columns": "x | Q in u½Å | the cell's energy in eV above its own minimum, of Al_Si–Au_Si(+1) | of Al_Si–Au_Si(0). Brackets mark a point that the curve leaves out, as one charge's electrons are changing their state there or before it, and a dash one that wasn't obtained.", "points": ["-5.72 | -9.72 | 2.566 | (3.445)", "-4.13 | -7.03 | 1.385 | 2.150", "-2.72 | -4.62 | 0.603 | 1.146", "-1.38 | -2.34 | 0.152 | 0.472", "0.00 | 0.00 | 0.000 | 0.083", "0.25 | 0.43 | 0.005 | 0.047", "0.50 | 0.85 | 0.018 | 0.021", "0.75 | 1.28 | 0.039 | 0.005", "1.00 | 1.70 | 0.065 | 0.000", "2.30 | 3.91 | (0.168) | 0.137", "3.73 | 6.33 | – | 0.591", "5.23 | 8.89 | – | 1.394", "6.81 | 11.58 | – | 2.631"]}, "host_crystal": {"primitive_cell_Å": ["0.0000 2.7221 -2.7221", "-2.7221 -2.7221 0.0000", "0.0000 2.7221 2.7221"], "supercell_matrix": [[-3, -6, -3], [-3, 0, 3], [-3, 0, -3]], "nearest_image_Å": 16.3, "means_over_directions_in_HSE06": {"optical_permittivity": 11.22, "static_permittivity": 11.2}, "masses_of_one_band_and_valley_in_HSE06": {"electron": {"density_of_states": 0.32, "harmonic_mean": 0.26}, "hole": {"density_of_states": 0.57, "harmonic_mean": 0.22}}}, "notes_on_the_results": {"notes_with_values_in_HSE06_unless_they_name_another_method": ["Al_Si–Au_Si(0) has parallel spins that are shared among several atoms, which a hybrid's single determinant may favour too much.", "In the search for starts Al_Si–Au_Si(0) had another spin within 0.1 eV, so its spin is undecided.", "In HISS and r²SCAN the carrier changes its orbital on the defect between the minima. The curves keep to one orbital, so barriers beyond that change are less sure.", "In r²SCAN part of the carrier's orbital lies far from the defect's middle, so its values may depend on the cell's size."]}, "run_times": ["HSE06 relaxation and search for lower electronic states in our DFT code, 3 runs (216 atoms): 36 to 45 s each on one H100.", "HSE06 in our DFT code: both charges' relaxations, the points of both curves, and the searches for lower electronic states (216 atoms): 425 s on one H100.", "HSE06 relaxation of the perfect supercell, and band edges in the primitive cell, in our DFT code (216 atoms): 14 s on one H100.", "HSE06 electron–phonon couplings with the band edges in our DFT code (216 atoms): 193 s on one H100.", "DD-r²SCAN in our DFT code: both charges' relaxations, the points of both curves, and the searches for lower electronic states (216 atoms): 808 s on one H100.", "DD-r²SCAN relaxation of the perfect supercell, and band edges in the primitive cell, in our DFT code (216 atoms): 18 s on one H100.", "HISS in our DFT code: both charges' relaxations, the points of both curves, and the searches for lower electronic states (216 atoms): 470 s on one H100.", "HISS relaxation of the perfect supercell, and band edges in the primitive cell, in our DFT code (216 atoms): 37 s on one H200.", "r²SCAN in our DFT code: both charges' relaxations, the points of both curves, and the searches for lower electronic states (216 atoms): 8,179 s on 32 vCPUs (Intel Xeon).", "r²SCAN relaxation of the perfect supercell, and band edges in the primitive cell, in our DFT code (216 atoms): 38 s on 32 vCPUs (AMD EPYC)."]}